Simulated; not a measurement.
{"material": "amorphous La₂O₃", "nominal_atomic_percent": {"La": 40.0, "O": 60.0}, "how_its_cells_were_made": "The learned potential PET-MAD-S 1.6 cooled 6 melts of about 100 atoms (starting temperature 3900 to 4300 K) at 85 to 280 K/ps, with its pressure corrected to DFT's, to 45% of their starting temperature, and then to 300 K in a few ps. VASP, in r²SCAN+rVV10 without spin, then relaxed each glass's atoms and volume at 0 K. Springs kept the hot anions from pairing. So fast a quench leaves more disorder than a real glass has, and the composition may really crystallise or unmix.", "cell": "Number 6 of 6. One cell's values scatter about the glass's.", "atoms_in_the_cell": {"La": 40, "O": 60}, "structure": {"method": "A learned potential's quench, last relaxed in r²SCAN+rVV10 by our DFT code.", "cubic_cell_side_angstrom": 12.077, "positions_angstrom": {"La": [[10.95, 9.79, 2.39], [11.85, 6.07, 11.7], [4.86, 4.3, 4.04], [7.19, 10.68, 1.77], [3.58, 7.65, 2.66], [6.94, 8.3, 4.39], [11.16, 2.44, 5.17], [3.3, 10.08, 8.31], [0.86, 9.55, 11.15], [4.67, 9.2, 11.7], [1.49, 5.79, 5.04], [5.13, 6.34, 6.88], [9.88, 11.81, 11.15], [6.28, 2.9, 7.49], [9.08, 0.96, 7.98], [7.9, 2.23, 4.1], [8.41, 5.52, 9.67], [10.83, 8.57, 8.18], [11.38, 1.37, 2.03], [5.33, 11.95, 5.34], [6.25, 0.45, 10.29], [3.02, 1.2, 10.72], [2.08, 3.74, 1.53], [4.53, 4.82, 11.12], [2.41, 1.34, 4.57], [8.15, 3.06, 0.53], [11.91, 2.74, 10.92], [0.62, 0.32, 7.99], [2.28, 11.44, 1.64], [5.13, 1.39, 1.77], [2.95, 3.29, 7.6], [7.28, 9.43, 8.17], [8.58, 5.52, 5.95], [9.3, 8.44, 11.57], [11.36, 4.42, 7.87], [2.28, 6.69, 9.12], [10.31, 5.39, 2.68], [9.3, 10.99, 5.25], [1.19, 9.94, 5.29], [6.93, 6.57, 1.29]], "O": [[2.69, 5.46, 3.02], [3.85, 11.95, 3.32], [10.15, 1.84, 0.09], [9.29, 10.15, 7.4], [1.97, 5.22, 11.23], [7.23, 0.91, 0.33], [3.58, 2.65, 2.97], [6.57, 3.23, 2.33], [11.48, 8.13, 0.84], [4.55, 1.88, 9.03], [8.1, 11.43, 9.6], [1.5, 2.32, 9.29], [4.41, 2.13, 5.87], [8.6, 7.85, 9.46], [7.22, 7.44, 6.53], [4.44, 11.71, 0.11], [7.35, 1.06, 6.29], [3.7, 7.93, 7.57], [3.53, 4.87, 5.87], [5.64, 8.98, 2.47], [0.73, 2.6, 3.39], [1.93, 7.95, 4.37], [10.98, 1.11, 9.43], [4.11, 5.1, 8.8], [11.86, 4.24, 1.04], [0.89, 11.59, 3.5], [4.71, 6.72, 0.54], [10.64, 4.57, 10.13], [7.06, 5.07, 7.96], [5.21, 6.67, 4.2], [9.57, 3.25, 6.74], [6.63, 10.17, 5.94], [6.88, 4.88, 11.53], [2.79, 11.54, 6.35], [7.05, 8.59, 0.12], [0.17, 7.47, 9.89], [10.8, 9.86, 10.22], [9.21, 6.19, 0.47], [8.37, 6.39, 3.53], [1.38, 1.64, 0.42], [1.05, 2.33, 6.43], [5.35, 10.34, 9.49], [1.27, 5.37, 7.43], [0.78, 9.74, 7.62], [7.58, 2.2, 9.33], [8.57, 9.77, 3.34], [11.07, 9.55, 4.78], [9.5, 3.29, 2.64], [2.93, 8.66, 10.25], [9.26, 10.4, 0.79], [6.69, 0.37, 3.43], [2.66, 9.31, 1.02], [10.04, 6.19, 7.67], [11.19, 5.0, 4.89], [6.83, 3.99, 5.35], [9.93, 0.76, 3.81], [11.99, 11.21, 0.77], [4.08, 2.86, 0.09], [10.9, 0.45, 6.51], [1.91, 11.39, 9.86]]}}, "density": {"method": "The volume that VASP's r²SCAN+rVV10 gave after the learned potential's quench.", "known_error": "It was 4% from the measured density (root mean square) in 45 oxide glasses and dense films.", "g_per_cm3": 6.14}, "thermal_conductivity": {"method": "Calculated by the harmonic theory of Allen and Feldman, in r²SCAN+rVV10 without spin, by our plane-wave PAW DFT code. That relaxed the cell's atoms again at its volume, to 0.003 eV/Å, and found its force constants by perturbation theory, at 500 eV and Γ. They were interpolated to 4×4×4 wavevectors, with the long-ranged forces of the Born charges. A mode's diffusivity sums its couplings to the others by the heat flux, and we gave that sum's delta function a Gaussian's standard deviation of 0.76 meV, which is four spacings of the lower half of the modes. The modes have Bose–Einstein statistics, and the structure is frozen at every temperature. Anharmonicity, the long free paths of sound waves, any electrons' heat and a film's interfaces are left out.", "known_error": "It usually reads low, and it failed its check on films. For about 55 bulk oxide glasses at room temperature, it gave a median 0.8 of the measured value, and 0.65 to 1.1 for eight in ten. About a quarter of those were measured as diffusivities, which we multiplied by our own heat capacities. For 19 oxide and nitride films the median was 0.8 too, but that range was 0.5 to 1.6, and it predicted the changes between one laboratory's films no better than assuming none. In–Zn and In–Ga–Zn oxides read 0.45 to 0.75, and no oxide of Hf or Zr could be checked. Other temperatures are nearly unchecked, and the cold values can be much lower still, as Si₃N₄'s was at 100 K.", "at_300_k_w_per_m_k": 0.721, "along_x_y_and_z_at_300_k_w_per_m_k": [0.753, 0.675, 0.736], "by_temperature_w_per_m_k": {"100 K": 0.447, "150 K": 0.571, "200 K": 0.646, "250 K": 0.692, "300 K": 0.721, "400 K": 0.755, "500 K": 0.772, "600 K": 0.782}}, "dielectric_response": {"method": "Perturbation theory in r²SCAN+rVV10 by our DFT code, on a shifted 2×2×2 mesh, with the ions' part from the harmonic modes at Γ. One soft mode can dominate that part in a cell.", "known_error": "These weren't themselves checked against measurements. In 356 oxide cells both constants were a median 2% above those of a method in VASP, whose static constant erred by about 25% against measured oxides. That one was 1.6 to 1.8 times too high for five of nine films with much La or Zr, and only 0.4 to 0.6 of the four highest measured constants, those of Nb₂O₅, SrTa₂O₆, LaLuO₃ and a bismuth borate.", "electronic_dielectric_constant": 4.29, "static_dielectric_constant": 24.8, "mean_born_charges_e": {"La": 4.03, "O": -2.68}}, "notes_on_the_results": {"remarks": ["2 of the 6 melts showed Bragg peaks at first, and ended amorphous only when cooled again, faster."]}, "run_times": ["r²SCAN+rVV10 relaxation, perturbation theory with a field and Allen–Feldman sums in our DFT code (100 atoms): 805 s on 16 vCPUs (AMD EPYC)."]}